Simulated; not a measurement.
{"step": "H2O2* → 2 OH*", "covered_by": "(EtCp)*, 3 in the cell, or 1.9 a nm²", "abbreviations": {"EtCp": "ethylcyclopentadienyl, C7H9"}, "face": "Rh(111)", "about": "Part of a network of reactions for the thermal atomic layer deposition of Rh on itself. The slab was cut from the crystal at rev-vdW-DF2's lattice (a = 3.811 Å), and is 6.6 Å thick, with its lowest 50% of atoms held. In rev-vdW-DF2's tests of this slab with Cl, CO and an adatom, a finer k-mesh than the energies' moved an energy of adsorption by up to 0.01 eV (0.6%), a wider cell (where the site was the same) by 0.04 eV (2.1%), and more held layers by 0.06 eV (3.0%), where the percentages are of those energies' mean size. The clean slab has no moment in rev-vdW-DF2, but r²SCAN+rVV10 has a magnetic state that is 3 meV an atom lower, which isn't used.", "method": "Plane-wave PAW DFT in our DFT code. rev-vdW-DF2 made the structures and vibrations, from starts that learned potentials proposed, and r²SCAN+rVV10, optB88-vdW and RPBE are single points on those structures. optB88-vdW is close kin to rev-vdW-DF2, so their agreement shows little. RPBE has no dispersion, so it binds large fragments too weakly, to the slab and to each other. A star marks what is adsorbed. Energies are electronic, with no zero-point energy unless they say so. PET-MAD ran with D3 dispersion. The slab is Rh100, with its lowest 50 atoms held, in a cell of 1.57 nm² by 25 Å, with a dipole correction. Its k-mesh is 2×2 shifted for structures and 3×3 for energies, which are extrapolated from a Gaussian smearing of 0.2 eV. Each energy had a search for lower electronic states. rev-vdW-DF2's also tested for a magnet, and the other methods have spin only where it found one. In a bond or a structure the slab's atoms are marked (s) and the layer's (l), and z is from the slab's highest atom under the layer alone. Atoms count as bonded within 1.22 times the sum of their covalent radii plus 0.1 Å, and hollows of different stacking aren't told apart. Wavenumbers are with the slab held still, so by the reduced mass the stretch of a bond to one of its atoms is too low, by up to about half where that atom is much the lighter. The layer is held still too, so the stretch of a heavy atom's bond to one of its light atoms can be several times too low. The layer's copies are spectators, and whatever the equation names is added to them. Every structure has that same count, which stay whole on the slab but are arranged anew, and its energy is taken against the layer alone, as its own search arranged it, which needn't be the lowest way. What is added can squeeze the spectators into the rest of a small cell, which can cost more than on a wide face at this coverage. Only a metal atom that is added, bare or in a complex, may bond to spectators, and not if one of its ligands is their like. Any other bond to one counts as another species, and so as another step. Whether such a layer would form, or last at a process's temperature, isn't tested here. Each reactant and product is at its lowest found, in a cell of its own with the whole layer.", "the_layer_alone_in_rev-vdW-DF2": {"copies_by_their_bonds": {"C to 1 Rh (×5)": 3}}, "search": "The learned potential PET-MAD began 18 scans and 40 guesses with the bonds half made, tried tops in 64 further arrangements of the spectators, and refined the lowest. DFT tried 3 of its lowest paths, and a lower one may exist. Moves between sites, of the spectators too, are taken to be faster than the step.", "known_errors": ["Against 15 barriers of small molecules on Ru, Rh, Ir and NiAl, derived from measurements (three are those of functionals that match molecular beams, one of them RPBE), the mean absolute error was 0.41 eV (46% of the mean size) in rev-vdW-DF2, 0.50 (55%) in r²SCAN+rVV10, 0.35 (39%) in optB88-vdW and 0.16 (18%) in RPBE. On average rev-vdW-DF2 put the 7 from the gas 0.56 eV (77%) too low, the 5 splittings on the surface 0.29 eV (31%) too low and the 3 recombinations 0.28 eV (22%) too high. In rev-vdW-DF2, 29 differences between them of over 0.2 eV (0.87 on average) were 58% off, and 86% had the right sign. So rev-vdW-DF2 missed our pass mark (0.2 eV and 25%, with differences under 50% off and 85% right in sign). RPBE met it. Trends between faces are barely tested. No measured case had a halogen, a precursor or a large ligand, or was on Mo or a silicide.", "That check is of clean faces. Among spectators only two values were checked, water's binding among O on Ru and CO's barrier to burning among O on Rh (with 0.44 of a layer, against the measured 0.5), and the mean absolute error was 0.18 eV (20% of the mean size) in rev-vdW-DF2, 0.33 (37%) in r²SCAN+rVV10, 0.18 (21%) in optB88-vdW and 0.27 (30%) in RPBE. These are too few for a pass.", "A lower arrangement may exist. A fragment that is no step's reactant has seldom had such a start.", "Of 161 random states and tops on covered faces, a search twice as long from another seed found one lower by over 0.1 eV for 29 (18%), by 1.12 eV at most, and only a higher one for 25. It found one for 1 of the 2 that had none.", "In 14 random cases with no spin in the narrower cells, VASP's r²SCAN+rVV10 gave the saddles' heights over their two ends within 0.008 eV of this program's on average (1.0% of their mean size), and 0.04 eV at worst."], "outcome": "The top is a saddle that was converged on DFT's forces, with a negative curvature along its mode. DFT relaxations from its two sides gave the structures before and after it. Those could stop at 0.05 eV/Å, so either may be a shelf and no true minimum.", "top_above_the_reactants_eV": {"covered": {"rev-vdW-DF2": -0.02, "r²SCAN+rVV10": -0.03, "optB88-vdW": -0.04}, "clean": {"rev-vdW-DF2": 0.04, "r²SCAN+rVV10": 0.04, "optB88-vdW": 0.03, "RPBE": 0.1}}, "top_above_the_free_molecule_eV": {"covered": {"rev-vdW-DF2": -0.68, "r²SCAN+rVV10": -0.78, "optB88-vdW": -0.75, "RPBE": 0.08, "range": "0.86 eV, 150% of their mean size (0.10 eV without RPBE)", "signs": "differ, but only by RPBE's"}, "clean": {"rev-vdW-DF2": -0.6, "r²SCAN+rVV10": -0.75, "optB88-vdW": -0.62, "RPBE": 0.03}}, "top_above_the_products_eV": {"covered": {"rev-vdW-DF2": 2.82, "r²SCAN+rVV10": 3.17, "optB88-vdW": 2.83, "RPBE": 2.54, "range": "0.63 eV, 22% of their mean size (0.35 eV without RPBE)"}, "clean": {"rev-vdW-DF2": 2.88, "r²SCAN+rVV10": 3.24, "optB88-vdW": 2.87, "RPBE": 2.46}}, "reaction_energy_eV": {"covered": {"rev-vdW-DF2": -2.84, "r²SCAN+rVV10": -3.19, "optB88-vdW": -2.87, "signs": "agree"}, "clean": {"rev-vdW-DF2": -2.84, "r²SCAN+rVV10": -3.21, "optB88-vdW": -2.83, "RPBE": -2.35}}, "rise_of_the_top_from_the_clean_face_eV": {"rev-vdW-DF2": -0.08, "r²SCAN+rVV10": -0.03, "optB88-vdW": -0.13, "RPBE": 0.05, "range": "0.18 eV, of values near zero (0.10 eV without RPBE)", "signs": "differ, but only by RPBE's"}, "rates": {"about": "By transition-state theory, at kT/h over the highest in free energy of the top and the two sides, with no tunnelling, diffusion or count of equivalent paths. Where two fragments meet, a constant is per site, and is to be multiplied by both coverages. The adsorbate's atoms vibrate harmonically on a rigid slab, with imaginary modes and those under 50 cm⁻¹ raised to that, which understates the entropy of what is loosely bound. They leave out the layer's own vibrations and the entropy of its arrangements.", "°C": [200, 300, 400], "forward": {"rev-vdW-DF2_zero_point_change_to_the_top_eV": -0.03, "rev-vdW-DF2_prefactor_over_the_top_at_300_°C_per_s": "4.4e+12", "log10_rate_constant_per_s": {"rev-vdW-DF2": [13.0, 13.1, 13.1], "r²SCAN+rVV10": [13.0, 13.1, 13.1], "optB88-vdW": [13.0, 13.1, 13.1], "RPBE": [9.0, 9.7, 10.1], "range": [4.0, 3.4, 3.0], "range_without_RPBE": [0.0, 0.0, 0.0]}}, "backward": {"rev-vdW-DF2_zero_point_change_to_the_top_eV": -0.03, "rev-vdW-DF2_prefactor_over_the_top_at_300_°C_per_s": "3.6e+13", "log10_rate_constant_per_s": {"rev-vdW-DF2": [-16.4, -11.0, -7.3], "r²SCAN+rVV10": [-20.1, -14.1, -9.9], "optB88-vdW": [-16.7, -11.2, -7.4], "RPBE": [-13.2, -8.5, -5.2], "range": [6.9, 5.6, 4.7], "range_without_RPBE": [3.7, 3.1, 2.6]}}, "from_the_gas": {"about": "Of an ideal gas that is trapped at every collision, and then either leaves or takes this step, on 15 sites a nm². It assumes a free way to where the path begins, which may be a ready hole in the layer, so the real chance may be orders of magnitude lower.", "collisions_per_site_and_s_at_10_Pa": [14000.0, 13000.0, 12000.0], "log10_chance_per_collision_if_the_way_in_is_free": {"rev-vdW-DF2": [0.0, 0.0, 0.0], "r²SCAN+rVV10": [0.0, 0.0, 0.0], "optB88-vdW": [0.0, 0.0, 0.0], "RPBE": [-3.9, -3.7, -3.5], "range": [3.9, 3.7, 3.5], "range_without_RPBE": [0.0, 0.0, 0.0]}}}, "in_rev-vdW-DF2": {"apart": {"H2O2*": "O to 1 Rh", "OH*": "O to 2 Rh"}, "along_the_path": {"before": {"eV_against_the_top_on_the_structures_mesh": -0.02, "parting_O1–O3_Å": 1.49, "bonded": "O to 1 Rh"}, "top": {"eV_against_the_top_on_the_structures_mesh": 0.0, "parting_O1–O3_Å": 1.61, "bonded": "O to 1 Rh"}, "after": {"eV_against_the_top_on_the_structures_mesh": -2.46, "parting_O1–O3_Å": 2.54, "bonded": "O to 2 Rh; O to 1 Rh"}}, "at_the_top": {"bonds_to_the_slab_Å": {"O1–Rh(s)": [2.14]}, "own_bonds_Å": {"O1–H2": 0.99, "O1–O3": 1.61, "O3–H4": 1.0}, "bader_charge_e": -0.2, "bader_charges_e": {"O1": -0.63, "H2": 0.55, "O3": -0.62, "H4": 0.5}, "work_function_eV": {"the_layer_alone": 3.77, "with_it": 3.96}, "wavenumbers_cm-1": "342i 73 90 137 175 357 381 556 1044 1216 3170 3417", "to_the_nearest_spectators_Å": ["O1–H(l) 2.39", "H2–H(l) 2.45", "H4–H(l) 2.54"], "structure_Å": "O1 0.00 0.00 1.95; H2 0.98 0.12 2.00; O3 -0.11 -1.40 2.74; H4 -0.21 -1.96 1.92; Rh(s) -0.18 -0.04 -0.18; H(l) -2.04 1.20 2.25; H(l) 1.65 1.79 3.66; H(l) 1.45 -3.82 2.44"}}, "notes": ["Some of the clean face's values are from a cell of another width.", "On the clean face, the saddle's mode hardly changes the reacting O–O distance, so it's mainly another motion, such as a turn, a slide or an approach to the slab.", "Where a top lies below the reactants or the products, the barrier is only the rise to the higher of those."], "doubts": ["The barrier to getting through the layer from the gas has no estimate here, and may be what limits this step.", "Some of these results are doubtful; see the notes after them."], "notes_on_the_results": {"doubts": ["In rev-vdW-DF2 1 of 3 starts of H2O2* on the clean face didn't stay as they were. The lowest of those became 2 OH*, 2.79 eV below the given state, which may be short-lived."]}, "run_times": ["a search for a fragment's layers with the learned potential PET-MAD (196 atoms): 5,414 s on 16 vCPUs (AMD EPYC).", "anneals by molecular dynamics, and relaxations with a learned potential, and not DFT (148 atoms): 151 s on one shared H100.", "relaxations with a learned potential, and not DFT (148 atoms): 2 s on one shared H100.", "rev-vdW-DF2 relaxation of a slab in our DFT code, 4 runs (148 atoms): 280 to 813 s each on 16 vCPUs (AMD EPYC).", "rev-vdW-DF2 single point on a slab in our DFT code, with a search for lower electronic states, 4 runs (148 to 152 atoms): 108 to 2,361 s each on 16 vCPUs (AMD EPYC, Intel Xeon).", "a search for a fragment's poses with the learned potential PET-MAD (104 atoms): 312 s on 16 vCPUs (Intel Xeon).", "a search for a step's saddles with the learned potential PET-MAD, 2 runs (104 to 152 atoms): 2,040 to 3,567 s each on 16 vCPUs (Intel Xeon).", "a search for a fragment's poses among spectators with the learned potential PET-MAD (152 atoms): 961 s on 16 vCPUs (AMD EPYC).", "rev-vdW-DF2 search for a saddle and its ends in our DFT code, with the learned potential PET-MAD choosing the steps (152 atoms): 3,681 s on 16 vCPUs (Intel Xeon).", "r²SCAN+rVV10 single point on a slab in our DFT code, with a search for lower electronic states, 2 runs (148 to 152 atoms): 426 to 562 s each on 16 vCPUs (AMD EPYC).", "optB88-vdW single point on a slab in our DFT code, with a search for lower electronic states, 2 runs (148 to 152 atoms): 185 to 204 s each on 16 vCPUs (AMD EPYC, Intel Xeon).", "RPBE single point on a slab in our DFT code, with a search for lower electronic states, 2 runs (148 to 152 atoms): 131 to 149 s each on 16 vCPUs (AMD EPYC).", "rev-vdW-DF2 force constants of an adsorbate by finite differences in our DFT code (152 atoms): 1,098 s on 16 vCPUs (AMD EPYC)."]}